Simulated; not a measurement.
{"title": "On bare MgO(100), TaCl₅ converts the oxide: one Mg atom leaves with Cl ligands, and the rest of the reagent stays", "sort": "conversion", "process": "A model of a step in thermal atomic layer etching. Materials and reagents are varied systematically, so this pair needn't be a known or workable etch.", "surface": "bare MgO(100). The reacting atom is one of the top Mg atoms, chosen for its low coordination. It starts with 5 O as neighbours.", "notation": "Each energy is that of its equation's right side less the left, so it's negative where energy is released. What isn't in square brackets is a gas.", "series": [{"series": "On oxides, TaCl₅ converts the oxide: a metal atom leaves with Cl ligands, and the rest of the reagent stays", "what_changes": "the surface", "here": "bare MgO(100)"}, {"series": "On the (100) face of a rock-salt oxide, TaCl₅ converts the oxide: a metal atom leaves with Cl ligands, and the rest of the reagent stays", "what_changes": "the compound", "here": "MgO"}, {"series": "On bare MgO(100), a reagent converts the oxide: one Mg atom leaves with Cl ligands, and the rest of the reagent stays", "what_changes": "the reagent", "here": "TaCl₅"}], "method": {"slab": "The slab was cut from the bulk crystal, with 3 planes, of which the lowest is held. Its back is bare and relaxed. For this record DFT relaxed all but the 32 held atoms of the slab's 96 (Mg₄₈O₄₈), in a periodic cell of 11.87 by 11.87 Å at 90° (1.41 nm²) that is 25 Å high.", "dft": "Plane-wave PAW DFT in our DFT code, with a cutoff of 570 eV (around which the plane waves fade out), the Γ point alone, Gaussian smearing of 0.02 eV and a dipole correction. Each gas is one molecule in a box, at the same cutoff. Structures were converged on r²SCAN+rVV10's own forces, to 0.03 eV/Å unless a doubt says otherwise, by our optimiser, in which a learned potential only chooses the next point. Each energy is then a single point with a search for lower electronic states, magnetic ones included. The values in HSE06-D3(BJ), rev-vdW-DF2, RPBE and ωB97M-V are such single points on r²SCAN+rVV10's structures, and not those methods' own minima or saddles. RPBE has no dispersion term, so can put a state that dispersion binds, as it does a large adsorbed molecule, far too high.", "search": "Each changed surface was searched with the potential PET-MAD-S 1.6, learned from r²SCAN without spin, with D3(BJ) added, in 528 relaxations from random starts, short hot dynamics, ligands placed anew and hops of anions. Only forms in which every ligand is whole and bonded to some metal atom or the new centre, and no other metal atom has moved by over 1.6 Å, were counted. Those counts include a deeper search, from new starts and with more moves of anions, for the surface with 1 Ta in place of its Mg atom, and 3 Cl adsorbed. Molecules' shapes and spins were searched with the learned potential OrbMol-v2. DFT relaxed the lowest one or few of each, and its own lowest is given. A lower form may exist."}, "known_errors": ["This sort of step hasn't been checked against measurements on surfaces.", "A search with twice the effort and another seed led DFT to a form of one of the changed surfaces over 0.1 eV lower in 11 of 46 repeated cases (by up to 1.33 eV). Those repeats were made without any deeper search. On halides, slabs with 1.5 to 2.1 times the atoms changed 12 cases' energies by 0.076 eV on average (2.1% of their mean size), and by at most 0.22. VASP, on the same structures and where it found the same total moments, changed 26 cases' energies by 0.035 eV on average (1.3% of their mean size), and by at most 0.18. A finer k-mesh changed 24 cases' energies by 0.007 eV on average (0.2% of their mean size), and by at most 0.08.", "With two or more ligands on the atom, one search alone can miss a far lower form. ", "Molecules and crystals passed our check of the changes between like cases, against measured or tabulated enthalpies, which include the vibrations that these energies lack. r²SCAN+rVV10's mean errors, with their shares of the enthalpies' mean size, were 0.17 eV (5%) for 19 sublimations of halides, 0.10 eV (9%) for 13 gaseous dimers and adducts, 0.31 eV (33%) for 9 gas reactions that each exchange two to four F for Cl (half of it from InF₃ alone) and 0.33 eV (35%) for 4 reactions that form gaseous acetylacetonates. In the first two groups its values mostly lie above the enthalpies. On r²SCAN+rVV10's structures the four shares were 4, 8, 50 and 52% in HSE06-D3(BJ); 11, 10, 39 and 46% in rev-vdW-DF2; 43, 42, 41 and 53% in RPBE; 4, 5, 35 and 24% in ωB97M-V.", "Energies are electronic ones, extrapolated to no smearing, with no zero-point, thermal or entropy terms and no spin–orbit coupling. They hold for this slab and coverage, and the slab's size wasn't varied for this case.", "These are differences between minima. No barrier was calculated, nor any decomposition of the ligands, and each gas is the one written molecule, though some would condense or form larger ones.", "A conversion counts from the free reagent and the bare surface, so it includes the binding of all that stays. The merely adsorbed reagent may lie far lower, so a negative value doesn't show that the oxide is etched."], "values": [{"quantity": "energy of the conversion", "definition": "[the starting surface] + TaCl₅ → [the surface with 1 Ta in place of its Mg atom, and 3 Cl adsorbed] + MgCl₂", "eV": {"r²SCAN+rVV10": -1.65, "HSE06-D3(BJ)": -2.01, "rev-vdW-DF2": -1.38, "RPBE": -0.9, "ωB97M-V": -1.97}, "agreement": "The 4 methods with dispersion agree on the sign, and span 0.63 eV, or 38% of r²SCAN+rVV10's value. RPBE, without dispersion, has the same sign as r²SCAN+rVV10."}], "states": {"about": "All of these are r²SCAN+rVV10's, unless a key names another method. An atom's number is its place in the cell, and a bonded neighbour is any atom within about 1.3 times the sum of the covalent radii. A slab's gap and edges are those of the whole thin slab at its k-points, surface states and underside included, so they aren't the material's own. Where a molecule has no bound empty level, its LUMO is a state of its box. The dipole is the whole cell's, and is positive where its positive end is on top. Numbers differ from state to state. Positions are those of the reacting atom, its ligands and their bonded neighbours, or of the atoms around a vacancy, with the vacuum along +z.", "each": [{"state": "the starting surface", "formula": "Mg₄₈O₄₈", "bonded_neighbours_Å": {"Mg74": "O58 2.08, O90 2.10, O89 2.10, O85 2.10, O86 2.10"}, "bonds_that_tie_it_to_the_surface_Å": {"Mg74": [2.08, 2.1, 2.1, 2.1, 2.1]}, "bader_charges_e": {"Mg74": 1.74}, "gap_eV": {"r²SCAN+rVV10": 4.09, "HSE06-D3(BJ)": 4.89}, "band_edges_from_the_vacuum_eV": {"r²SCAN+rVV10": {"highest_filled": -5.45, "lowest_empty": -1.36}, "HSE06-D3(BJ)": {"highest_filled": -6.1, "lowest_empty": -1.22}}, "dipole_e_Å": 0.0, "positions_Å": "O58 5.91 2.96 8.12; Mg74 5.91 2.96 10.20; O85 4.43 1.48 10.24; O86 4.43 4.44 10.24; O89 7.40 1.48 10.24; O90 7.40 4.44 10.24"}, {"state": "TaCl₅", "formula": "TaCl₅", "bonded_neighbours_Å": {"Ta1": "Cl5 2.27, Cl4 2.27, Cl6 2.27, Cl2 2.32, Cl3 2.32"}, "bader_charges_e": {"Ta1": 2.56, "Cl6": -0.5}}, {"state": "the surface with 1 Ta in place of its Mg atom, and 3 Cl adsorbed", "formula": "Mg₄₇TaO₄₈Cl₃", "other_starts_relaxed_by_dft_lie_higher_by_eV": [0.06, 0.06, 0.07], "bonded_neighbours_Å": {"Ta96": "O85 1.92, O88 1.92, O84 2.06, O89 2.06, O58 2.16, Cl98 2.33, Mg70 3.41"}, "bonds_that_tie_it_to_the_surface_Å": {"Ta96": [1.92, 1.92, 2.06, 2.06, 2.16]}, "ligands'_bonds_to_metal_atoms_Å": ["Cl: Cl97–Mg70 2.53, Cl97–Mg71 2.46", "Cl: Cl98–Ta96 2.33", "Cl: Cl99–Mg69 2.46, Cl99–Mg70 2.53"], "bader_charges_e": {"Ta96": 2.9, "Cl97": -0.87, "Cl98": -0.61, "Cl99": -0.87, "sum over the ligands": -2.36}, "gap_eV": {"r²SCAN+rVV10": 3.72, "HSE06-D3(BJ)": 4.52}, "band_edges_from_the_vacuum_eV": {"r²SCAN+rVV10": {"highest_filled": -6.78, "lowest_empty": -3.06}, "HSE06-D3(BJ)": {"highest_filled": -7.43, "lowest_empty": -2.91}}, "dipole_e_Å": -1.36, "positions_Å": "O58 5.95 2.96 8.23; Mg69 2.87 -0.01 10.44; Mg70 2.57 2.96 11.11; Mg71 2.87 5.93 10.44; O84 7.38 1.54 10.18; O85 4.63 4.38 10.19; O88 4.63 1.54 10.19; O89 7.38 4.38 10.18; Ta96 5.90 2.96 10.39; Cl97 2.98 4.90 12.67; Cl98 6.11 2.96 12.71; Cl99 2.98 1.02 12.67"}, {"state": "MgCl₂", "formula": "MgCl₂", "bonded_neighbours_Å": {"Mg1": "Cl3 2.17, Cl2 2.17"}, "bader_charges_e": {"Mg1": 1.7, "Cl2": -0.85, "Cl3": -0.85}, "homo_lumo_gap_eV": {"r²SCAN+rVV10": 5.94, "HSE06-D3(BJ)": 6.44}, "positions_Å": "Mg1 8.50 8.00 8.00; Cl2 10.53 7.66 8.71; Cl3 6.48 8.34 7.29"}]}, "run_times": ["r²SCAN+rVV10 relaxation in our DFT code, with the learned potential PET-MAD choosing the steps, 5 runs (96 to 99 atoms): 31 to 184 s each on 16 vCPUs (AMD EPYC, Intel Xeon).", "r²SCAN+rVV10 single point in our DFT code, with a search for lower electronic states, 5 runs (96 to 99 atoms): 44 to 235 s each on 16 vCPUs (AMD EPYC, Intel Xeon).", "search for low forms with the learned potential PET-MAD and D3(BJ), 4 runs (97 to 99 atoms): 1,668 to 2,014 s each on 16 vCPUs (AMD EPYC).", "search for low forms with the learned potential PET-MAD and D3(BJ) (96 atoms): 1,757 s on 32 vCPUs (AMD EPYC).", "rev-vdW-DF2 single point in our DFT code, with a search for lower electronic states, 2 runs (96 to 99 atoms): 24 to 79 s each on 16 vCPUs (AMD EPYC, Intel Xeon).", "RPBE single point in our DFT code, with a search for lower electronic states, 2 runs (96 to 99 atoms): 19 to 68 s each on 16 vCPUs (AMD EPYC, Intel Xeon).", "HSE06-D3(BJ) single point in our DFT code, with a search for lower electronic states (96 atoms): 13 s on one H100.", "ωB97M-V single point in our DFT code, with a search for lower electronic states (96 atoms): 21 s on one H200.", "search for a molecule's low forms with the learned potential OrbMol-v2, 2 runs (3 to 6 atoms): 8 to 12 s each on 8 vCPUs (AMD EPYC, Intel Xeon).", "r²SCAN+rVV10 relaxation of a molecule in our DFT code, with the learned potential OrbMol-v2 choosing the steps, 2 runs (3 to 6 atoms): 14 to 29 s each on 16 vCPUs (AMD EPYC).", "r²SCAN+rVV10 single point of a molecule in our DFT code, with a search for lower electronic states, 2 runs (3 to 6 atoms): 36 to 105 s each on 8 vCPUs (AMD EPYC).", "rev-vdW-DF2 single point of a molecule in our DFT code, with a search for lower electronic states, 2 runs (3 to 6 atoms): 24 to 66 s each on 8 vCPUs (AMD EPYC).", "RPBE single point of a molecule in our DFT code, with a search for lower electronic states, 2 runs (3 to 6 atoms): 12 to 36 s each on 8 vCPUs (AMD EPYC).", "HSE06-D3(BJ) single point of a molecule in our DFT code, with a search for lower electronic states (6 atoms): 8 s on one H200.", "ωB97M-V single point of a molecule in our DFT code, with a search for lower electronic states (6 atoms): 14 s on one H200.", "HSE06-D3(BJ) single point in our DFT code, with a search for lower electronic states (99 atoms): 623 s on 16 vCPUs (Intel Xeon).", "ωB97M-V single point in our DFT code, with a search for lower electronic states (99 atoms): 767 s on 16 vCPUs (AMD EPYC).", "HSE06-D3(BJ) single point of a molecule in our DFT code, with a search for lower electronic states (3 atoms): 25 s on 8 vCPUs (AMD EPYC).", "ωB97M-V single point of a molecule in our DFT code, with a search for lower electronic states (3 atoms): 52 s on 8 vCPUs (AMD EPYC)."]}